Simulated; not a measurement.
{"series": "H that leaves one passivated site, to end in a nearby bond (at H103, a dangling bond on Ga, backed by three As) in a stack of HfO₂ on GaAs(110), by the charge", "what_changes": "the charge", "about": "These values are gathered from the members' own records, and the series may have further members that aren't given here. A pair of members is compared in the methods that have both. The methods disagree on it if two put it in opposite orders, each by more than any stated margin, and it's otherwise too close to tell if one is within that margin. Signs are counted likewise. A percentage is null where the mean size is within the margin. Agreement between methods doesn't show that they're right.", "quantities": [{"quantity": "the reverse barrier, in eV", "methods_and_checks": [{"for": ["no added charge"], "about": "Plane-wave PAW DFT, with waves that fade out about a cutoff of 510 eV and end at 561, the one k-point (¼, ¼, ¼) and 0.01 eV of Gaussian smearing. A learned potential proposed each route, and r²SCAN and HSE06 each relaxed its ends and its elastic band, unless a member's note says otherwise. The other hybrids are single points on HSE06's path, and the other functionals on r²SCAN's. Each member has its own lowest route, so the partner atoms can differ, as well as what the series changes. A route has a start and an end. Each is this route's own local minimum, with the reactants or the products side by side, and their lowest form can lie well under it. Against 10 measured activation energies of H₂'s reaction with dangling bonds and of the H's loss, with zero-point terms, HSE06 was 0.35 eV off on average (16% of their size). That missed our marks, but beat predicting no change between like cases. The others' mean misses were: HISS 0.36 eV (17%), r²SCAN 0.39 eV (18%). At the Si and Ge of a channel, its barriers counted from H₂ in the gas were on average 0.33 eV too low (21%), and its energies to free an H atom 0.48 eV too high (18%). Some of the measured barriers count from H₂ dissolved in the oxide, which could move that first error by 0.1 eV (6%) either way. Those are all in Si, SiGe, SiC or SiO₂, and no other material's, passivant's or step's energy was checked. On HfO₂ on GaAs(110): Its faces' As was allowed to bond to the film's metal but not to O, which sets a large dipole. One As atom there is threefold. In HSE06 the film's bands, and probably its defects' levels with them, lie 1.1 eV lower against the channel than on a cation-terminated (001) face, and the barrier for electrons is 1.0 eV in place of 2.1."}, {"for": ["+1"], "about": "Plane-wave PAW DFT, with waves that fade out about a cutoff of 510 eV and end at 561, the one k-point (¼, ¼, ¼) and 0.01 eV of Gaussian smearing. A learned potential proposed each route, and r²SCAN and HSE06 each relaxed its ends and its elastic band, unless a member's note says otherwise. The other hybrids are single points on HSE06's path, and the other functionals on r²SCAN's. Each member has its own lowest route, so the partner atoms can differ, as well as what the series changes. A route has a start and an end. Each is this route's own local minimum, with the reactants or the products side by side, and their lowest form can lie well under it. Against 10 measured activation energies of H₂'s reaction with dangling bonds and of the H's loss, with zero-point terms, HSE06 was 0.35 eV off on average (16% of their size). That missed our marks, but beat predicting no change between like cases. The others' mean misses were: HISS 0.36 eV (17%), r²SCAN 0.39 eV (18%). At the Si and Ge of a channel, its barriers counted from H₂ in the gas were on average 0.33 eV too low (21%), and its energies to free an H atom 0.48 eV too high (18%). Some of the measured barriers count from H₂ dissolved in the oxide, which could move that first error by 0.1 eV (6%) either way. Those are all in Si, SiGe, SiC or SiO₂, and no other material's, passivant's or step's energy was checked. For HfO₂ on GaAs(110), the HSE06 barrier for holes from GaAs into amorphous HfO₂, as a mean over its interfaces, is 0.92 eV (38%) over the median of 3 laboratories' measurements, which span 0.8 eV. For HfO₂ on GaAs(110), the HSE06 barrier for electrons from the valence edge of GaAs into amorphous HfO₂, as a mean over its interfaces, is 1.04 eV (32%) under one laboratory's measurement. On HfO₂ on GaAs(110): Its faces' As was allowed to bond to the film's metal but not to O, which sets a large dipole. One As atom there is threefold. In HSE06 the film's bands, and probably its defects' levels with them, lie 1.1 eV lower against the channel than on a cation-terminated (001) face, and the barrier for electrons is 1.0 eV in place of 2.1."}], "members": [{"member": "no added charge", "note": "It breaks As86–Ga96 and Ga96–H218. It forms As86–H218. In HSE06 and r²SCAN H218 ends on As86 alone, and not midway in a bond.", "HSE06": 0.63, "HISS": 0.65, "r²SCAN": 0.53, "RPBE": 0.62}, {"member": "+1", "note": "It breaks As89–Ga94 and Ga96–H218. It forms As89–H218. In HSE06 and r²SCAN H218 ends on As89 alone, and not midway in a bond.", "HSE06": 0.28, "HISS": 0.28, "r²SCAN": 0.25}], "agreement": {"margin": 0.05, "all methods": {"on_each_member's_sign": {"agree": 2, "disagree": 0}, "on_each_pair's_order": {"agree": 1, "disagree": 0}}, "HISS against HSE06": {"on_each_member's_sign": {"agree": 2, "disagree": 0}, "on_each_pair's_order": {"agree": 1, "disagree": 0}, "mean_difference": 0.01, "mean_absolute_difference_as_percent_of_the_mean_size": 2.2, "mean_absolute_difference_in_changes_between_members_as_percent_of_their_mean_size": 5.7}, "r²SCAN against HSE06": {"on_each_member's_sign": {"agree": 2, "disagree": 0}, "on_each_pair's_order": {"agree": 1, "disagree": 0}, "mean_difference": -0.065, "mean_absolute_difference_as_percent_of_the_mean_size": 14.3, "mean_absolute_difference_in_changes_between_members_as_percent_of_their_mean_size": 20.0}}}, {"quantity": "the top's height over the separated reactants, with the site neutral, any molecule in the gas and any carrier at the band edge of GaAs, in eV", "methods_and_checks": [{"for": ["no added charge"], "about": "Plane-wave PAW DFT, with waves that fade out about a cutoff of 510 eV and end at 561, the one k-point (¼, ¼, ¼) and 0.01 eV of Gaussian smearing. A learned potential proposed each route, and r²SCAN and HSE06 each relaxed its ends and its elastic band, unless a member's note says otherwise. The other hybrids are single points on HSE06's path, and the other functionals on r²SCAN's. Each member has its own lowest route, so the partner atoms can differ, as well as what the series changes. A route has a start and an end. Each is this route's own local minimum, with the reactants or the products side by side, and their lowest form can lie well under it. Against 10 measured activation energies of H₂'s reaction with dangling bonds and of the H's loss, with zero-point terms, HSE06 was 0.35 eV off on average (16% of their size). That missed our marks, but beat predicting no change between like cases. The others' mean misses were: HISS 0.36 eV (17%), r²SCAN 0.39 eV (18%). At the Si and Ge of a channel, its barriers counted from H₂ in the gas were on average 0.33 eV too low (21%), and its energies to free an H atom 0.48 eV too high (18%). Some of the measured barriers count from H₂ dissolved in the oxide, which could move that first error by 0.1 eV (6%) either way. Those are all in Si, SiGe, SiC or SiO₂, and no other material's, passivant's or step's energy was checked. On HfO₂ on GaAs(110): Its faces' As was allowed to bond to the film's metal but not to O, which sets a large dipole. One As atom there is threefold. In HSE06 the film's bands, and probably its defects' levels with them, lie 1.1 eV lower against the channel than on a cation-terminated (001) face, and the barrier for electrons is 1.0 eV in place of 2.1."}, {"for": ["+1"], "about": "Plane-wave PAW DFT, with waves that fade out about a cutoff of 510 eV and end at 561, the one k-point (¼, ¼, ¼) and 0.01 eV of Gaussian smearing. A learned potential proposed each route, and r²SCAN and HSE06 each relaxed its ends and its elastic band, unless a member's note says otherwise. The other hybrids are single points on HSE06's path, and the other functionals on r²SCAN's. Each member has its own lowest route, so the partner atoms can differ, as well as what the series changes. A route has a start and an end. Each is this route's own local minimum, with the reactants or the products side by side, and their lowest form can lie well under it. Against 10 measured activation energies of H₂'s reaction with dangling bonds and of the H's loss, with zero-point terms, HSE06 was 0.35 eV off on average (16% of their size). That missed our marks, but beat predicting no change between like cases. The others' mean misses were: HISS 0.36 eV (17%), r²SCAN 0.39 eV (18%). At the Si and Ge of a channel, its barriers counted from H₂ in the gas were on average 0.33 eV too low (21%), and its energies to free an H atom 0.48 eV too high (18%). Some of the measured barriers count from H₂ dissolved in the oxide, which could move that first error by 0.1 eV (6%) either way. Those are all in Si, SiGe, SiC or SiO₂, and no other material's, passivant's or step's energy was checked. For HfO₂ on GaAs(110), the HSE06 barrier for holes from GaAs into amorphous HfO₂, as a mean over its interfaces, is 0.92 eV (38%) over the median of 3 laboratories' measurements, which span 0.8 eV. For HfO₂ on GaAs(110), the HSE06 barrier for electrons from the valence edge of GaAs into amorphous HfO₂, as a mean over its interfaces, is 1.04 eV (32%) under one laboratory's measurement. On HfO₂ on GaAs(110): Its faces' As was allowed to bond to the film's metal but not to O, which sets a large dipole. One As atom there is threefold. In HSE06 the film's bands, and probably its defects' levels with them, lie 1.1 eV lower against the channel than on a cation-terminated (001) face, and the barrier for electrons is 1.0 eV in place of 2.1."}], "members": [{"member": "no added charge", "note": "It breaks As86–Ga96 and Ga96–H218. It forms As86–H218. In HSE06 and r²SCAN H218 ends on As86 alone, and not midway in a bond.", "HSE06": 1.8, "HISS": 1.98, "r²SCAN": 1.71, "RPBE": 1.58}, {"member": "+1", "note": "It breaks As89–Ga94 and Ga96–H218. It forms As89–H218. In HSE06 and r²SCAN H218 ends on As89 alone, and not midway in a bond.", "HSE06": 1.26, "HISS": 1.22, "r²SCAN": 1.45}], "agreement": {"margin": 0.05, "all methods": {"on_each_member's_sign": {"agree": 2, "disagree": 0}, "on_each_pair's_order": {"agree": 1, "disagree": 0}}, "HISS against HSE06": {"on_each_member's_sign": {"agree": 2, "disagree": 0}, "on_each_pair's_order": {"agree": 1, "disagree": 0}, "mean_difference": 0.07, "mean_absolute_difference_as_percent_of_the_mean_size": 7.2, "mean_absolute_difference_in_changes_between_members_as_percent_of_their_mean_size": 40.7}, "r²SCAN against HSE06": {"on_each_member's_sign": {"agree": 2, "disagree": 0}, "on_each_pair's_order": {"agree": 1, "disagree": 0}, "mean_difference": 0.05, "mean_absolute_difference_as_percent_of_the_mean_size": 9.2, "mean_absolute_difference_in_changes_between_members_as_percent_of_their_mean_size": 51.9}}}]}